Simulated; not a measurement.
{"formula": "SrCuSeF", "space_group": "P4/nmm", "property": "point defect", "of": {"defect": "Cu on Sr's site"}, "method": {"name": "r²SCAN supercell at one k-point, searched from several starting structures in PBEsol, corrected for its size, and set against HSE06's band edges", "program": "VASP 6.6.1, with our DFT code for the band edges and the permittivity, and pydefect 0.10.1 for the correction", "known_error": "This sort of defect wasn't checked systematically, but donors' levels deeper than 0.1 eV were 0.4 eV from measured ones on average, and anion vacancies' 0.6 eV; formation energies were 0.5 eV off for Schottky and Frenkel pairs, nearly all in halides, and a like calculation of neutral oxygen vacancies was 0.8 eV off."}, "notes": ["Charges from +1 to −3 were calculated, in a supercell of 64 atoms whose images lie 11.5 Å apart. There, at one mean-value k-point, away from Γ, VASP relaxed 15 defect structures with PBEsol, and then, with r²SCAN, the best at each charge that the defect held. A relaxation stops, often at its first step in the second functional, once it is predicted to gain under 4 meV more in the first or 8 meV in the second, and that gain is counted. One that runs out of steps may have up to 50 meV left. The size correction (after Kumagai and Oba) uses a static permittivity of 11.5 to 12.7 by axis.", "The remaining notes are on the crystal's structure and ground state.", "r²SCAN puts Cu's and Ag's filled d levels too high, so such a compound's gap is typically 0.6 to 1.1 eV too narrow, and can close."], "caution": "Some of these results are doubtful; see the notes after them.", "values": {"stable_charges": null, "transition_levels": null, "formation_energy_with_fermi_level_at_valence_band_top_eV": null, "formation_energy_with_fermi_level_in_mid_gap_eV": null}, "structure": {"origin_choice": 2, "cell": {"a": 4.05, "c": 8.846}, "sites": [["Sr", "2c", 0.25, 0.25, 0.3392], ["Cu", "2a", 0.75, 0.25, 0], ["Se", "2c", 0.25, 0.25, 0.8318], ["F", "2b", 0.75, 0.25, 0.5]], "relaxed_in": "r²SCAN", "starting_structure": "a calculated one from the Materials Project"}, "ground_state": {"method": "r²SCAN", "program": "our DFT code", "energy_above_hull_meV_per_atom": 0, "magnetic_order": "none"}, "notes_on_the_results": {"notes": ["The band edges are HSE06's, by our DFT code, 2.5 eV apart. Aligned by the mean electrostatic potential, HSE06's valence-band top lies 0.64 eV below r²SCAN's, and its conduction-band bottom 0.09 eV above r²SCAN's, whose gap is 1.76 eV with the supercell's settings. Unless it is said below, a deep level stays put while those edges move, so its depth changes by that edge's shift.", "The defect's levels aren't settled, since at a charge of +1 a run didn't finish or didn't settle.", "The study goes on without counting those runs of the defect, so none of the numbers below is settled. That leaves no calculated state at a charge of +1, though one there may be stable. It may lie far lower, so any formation energy below may be far too high, and any charge beyond those that were calculated is a guess. As the Fermi level rises through the gap, the defect's charge goes from 0 to −1. (0/−1) isn't settled: at a charge of 0, its hole might trap itself in so polar a crystal, and no distortion that would trap it was calculated. It isn't known whether the defect can turn positive.", "At a charge of −1, it has 4 Cu at 2.42 to 2.51 Å and 5 Se at 2.46 to 3.11 Å, where Sr had 4 F at 2.47 Å and 4 Se at 3.24 Å (of which 4 F are now 4.10 to 4.33 Å away), and lies 2.1 Å off the site.", "Formation energy, not settled: 1.09 eV with the Fermi level in mid-gap (2.22 eV or less at the valence-band top and −0.15 eV at the conduction-band bottom), under the conditions of growth that favour the defect most, with chemical potentials, counted from the elements at 0 K, of 0.00 eV for Cu and −4.39 eV for Sr, in equilibrium with solid Cu₃Se₂ from the Materials Project and solid SrF₂ from the Materials Project. Under the conditions that favour it least, it costs 0.22 eV more. Where the energy is below zero, the defect would form until it had moved the Fermi level.", "At a charge of +1 at least one starting structure didn't settle, or rearranged the whole cell, and is left out. Where Cu has a partly filled d or f shell, its levels are less sure, since r²SCAN misplaces such a shell.", "These further numbers aren't settled. At a charge of −2 the search for a trapped hole found one that is bound by 2.08 eV, but only 16% of it lies on its leading atom. With a calculated band mass of 1.2 free-electron masses, a hydrogen-like model would bind the hole at a charge of 0 by roughly 0.11 eV.", "At a charge of −1 it has moved so far that it is really an interstitial beside a vacancy. Only the nearest neighbours are listed, so longer bonds may be left out."]}, "run_times": {"this_property": ["Our DFT code, r²SCAN single point (8 atoms, 64 k-points): 6 s on 4 vCPUs (AMD EPYC).", "Our DFT code, HSE06 single point (8 atoms, 64 k-points): 15 s on 16 vCPUs (AMD EPYC).", "Our DFT code, r²SCAN single point with band energies (8 atoms, 128 k-points, bands at 4 k-points): 8 s on 4 vCPUs (AMD EPYC).", "Our DFT code, r²SCAN DFPT Γ-point phonons, permittivity and Born charges with their ground state (8 atoms, 100 k-points, further k-points of its own for the field's response): 36 s on 16 vCPUs (AMD EPYC).", "pydefect, finite-size charge corrections, 18 runs: 2 to 4 s each on 4 vCPUs (Intel Xeon), summing to 50 s.", "Its runs, timed or not, include those on the perfect crystal, and any on an element, but not those behind its hull of competing phases."]}}